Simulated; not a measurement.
{"reaction": "WO2(OiPr)2 → WO2H(OiPr) + Me2CO", "what": "β-Hydride elimination from OiPr in diisopropoxodioxotungsten, in the gas", "ligands": {"OiPr": "isopropoxo"}, "about": "Each species is calculated as one uncharged molecule in vacuum, in its lowest form found, whatever its form in a real solid, liquid or vapour. Molecules are chosen to fill series, and some have never been made.", "series": ["β-Hydride elimination from OiPr in MO2(OiPr)2, in the gas", "β-Hydride elimination from X in WO2X2, in the gas"], "method": {"program": "The DFT code, in Gaussian basis sets, with all electrons and scalar relativity (X2C).", "structures": "Shapes, conformers and spins were searched with the learned potential OrbMol-v2. The lowest few of each spin were then relaxed in PBE0-D3(BJ), which also gave the harmonic vibrations. That used x2c-TZVPPall on C and H, and the energies' basis on other atoms.", "energies": "Single points on those structures, each with a search for lower electronic states, in x2c-TZVPPall (quadruple zeta from K on) with added diffuse functions, and with no counterpoise correction. Open shells are unrestricted, and so is a singlet where that lowers it. Each species has the spin that is lowest in ωB97M-V, which is the main method. ωB97M(2) is a double hybrid.", "CCSD(T)": "On restricted Hartree–Fock orbitals, in x2c-TZVPPall, plus MP2's change on going to x2c-QZVPPall with added diffuse functions. Hf to Hg instead have cc-pwCVTZ-PP and cc-pwCVQZ-PP, with core potentials. The valence is correlated, with any shells just under it, and the rest is frozen. It isn't extrapolated to a complete basis.", "thermal_terms": "An ideal gas at 1 bar, of rigid rotors with PBE0-D3(BJ)'s unscaled harmonic vibrations. The entropy of modes under about 100 cm⁻¹ is damped by Grimme's formula. Only one conformer counts, so entropies and free energies of floppy molecules are rough. All the methods share these terms, and the spin–orbit shift.", "charges_and_bond_orders": "Intrinsic charges and spin populations come from the DFT code's own form of intrinsic atomic orbitals, and bond orders are Wiberg–Mayer indices in similar orbitals.", "spin_orbit_coupling": "Its shift is that of self-consistent two-component PBE0, in a triple-zeta basis with spin–orbit core potentials on heavy atoms. A light degenerate radical has its first-order lowering instead, and a free F, Cl or Br atom has its hydride's shift plus that lowering (an atom's from the DFT code's built-in PBE atom)."}, "check_against_measurements": "This kind of step is unchecked, as the check had no such case. On 16 measured enthalpies of reductive elimination (of H2, CH4, SiH4 or a halogen, mostly from groups 13 and 14), ωB97M-V is off by a mean of 11 kJ/mol (3.7%), and passes the marks that were set beforehand.", "check_of_the_search": "Of 139 random reactions that were searched again, with 2.5 times the effort and other random starts, 0 of 263 species and 2 of 32 saddles came out over 4 kJ/mol lower. The largest fall in a barrier was 41 kJ/mol (13%). The reaction enthalpies moved by a mean of 0.1 kJ/mol (0.04%). That leaves out 1 whose repeat hadn't ended.", "products_less_reactants": {"enthalpy_at_298_K_kJ_per_mol": {"ωB97M-V": 163.7, "PBE0-D3(BJ)": 173.0, "r²SCAN-D4": 175.9, "ωB97M(2)": 168.3, "CCSD(T)": 172.3}, "agreement": "The 5 values agree on its sign. They span 12 kJ/mol, or 7% of ωB97M-V's.", "its_parts_kJ_per_mol": {"ωB97M-V electronic energy": 182.2, "spin–orbit shift": -0.7, "PBE0-D3(BJ) zero-point energy": -19.7, "heating to 298 K": 1.9}, "PBE0-D3(BJ)_entropy_at_298_K_J_per_mol_K": 193, "ωB97M-V_Gibbs_energy_at_1_bar_kJ_per_mol": {"298 K": 106, "500 K": 66, "700 K": 26}, "D3(BJ)_dispersion's_part_of_PBE0's_value_kJ_per_mol": 14.6}, "barrier": {"path": "One step, in the reactant's spin, in which a hydrogen moves from the ligand's β carbon to the centre, through a four-membered ring. No other mechanism was searched, and one may be faster.", "search": "It's the lowest found in 32 tries with the learned potential OrbMol-v2, refined in PBE0-D3(BJ). Only the potential's own saddle, which lies close by, was followed downhill to both sides.", "check_against_measurements": "This reaction counts as unchecked, as the check had too few cases like it. A check on 9 measured activation energies (of β-hydride elimination from alkyls of B, Al and Ga, and of the decay of SiH4, Si2H6 and GeH4) missed its marks, as only 5 gave a saddle in PBE0. With ωB97M-V added for such saddles, 9 of the same cases give one, and ωB97M-V is off by a mean of 10 kJ/mol (6.3%), and most on Si2H6, whose saddle lies under its products. Its changes between like molecules are 83% off, and too few are clear for a verdict.", "from_the_separate_reactants_to_the_saddle_without_tunnelling": {"enthalpy_at_298_K_kJ_per_mol": {"ωB97M-V": 173.5, "PBE0-D3(BJ)": 179.1, "r²SCAN-D4": 173.8, "ωB97M(2)": 172.2, "CCSD(T)": 179.0}, "agreement": "The 5 values agree on its sign. They span 7 kJ/mol, or 4% of ωB97M-V's.", "its_parts_kJ_per_mol": {"ωB97M-V electronic energy": 189.0, "spin–orbit shift": 0.0, "PBE0-D3(BJ) zero-point energy": -15.2, "heating to 298 K": -0.3}, "PBE0-D3(BJ)_entropy_at_298_K_J_per_mol_K": -2, "ωB97M-V_Gibbs_energy_at_1_bar_kJ_per_mol": {"298 K": 174, "500 K": 173, "700 K": 173}, "D3(BJ)_dispersion's_part_of_PBE0's_value_kJ_per_mol": -1.4}, "saddle_in_PBE0-D3(BJ)": {"imaginary_wavenumber_cm⁻¹": 187, "breaking": [{"bond": "C–H", "length_Å": 1.947, "order": 0.14}, {"bond": "W–O", "length_Å": 2.219, "order": 0.3}], "forming": [{"bond": "W–H", "length_Å": 1.776, "order": 0.57}], "moving_hydrogen's_intrinsic_charge_e": -0.27, "centre's_intrinsic_charge_e": 1.75, "atoms_Å": "W 0.000 0.000 0.000; O 1.442 0.002 0.902; O -0.671 1.564 0.045; C -0.035 -1.249 -3.471; C 0.640 -1.556 -2.178; C 2.111 -1.797 -2.195; O -0.041 -1.881 -1.177; H -1.062 -0.932 -3.310; H -0.043 -2.178 -4.053; H 0.515 -0.505 -4.044; H 0.716 0.301 -1.598; H 2.631 -1.051 -2.793; H 2.267 -2.773 -2.669; H 2.512 -1.825 -1.185; C -0.460 -2.778 2.276; C -1.532 -2.340 1.301; C -2.924 -2.429 1.890; O -1.317 -0.996 0.912; H -0.618 -3.816 2.575; H 0.533 -2.696 1.831; H -0.484 -2.152 3.171; H -1.483 -2.967 0.404; H -3.667 -2.086 1.171; H -3.155 -3.460 2.167; H -2.996 -1.805 2.783"}}, "rates": {"method": "Transition-state theory for this one path, with no tunnelling or recrossing. It's capped where the step or its reverse would outrun the collisions of hard spheres 5 Å across. It's the forward rate alone, in the high-pressure limit, so a small molecule at a reactor's pressure can be far slower, and a surface far faster. The rates aren't checked against measurements, and an error of 10 kJ/mol changes one 8-fold at 300 °C. The methods share their entropies, whose error can be tenfold too, and isn't in the spread.", "200 °C": {"log10_of_the_rate_per_s": {"ωB97M-V": -6.2, "PBE0-D3(BJ)": -6.8, "r²SCAN-D4": -6.2, "ωB97M(2)": -6.0, "CCSD(T)": -6.8}, "spread_across_methods_in_powers_of_ten": 0.8, "in_ωB97M-V": {"set_by": "the saddle", "ΔH_kJ_per_mol": 173, "log10_of_the_prefactor_of_exp(−ΔH/RT)_per_s": 13.0}}, "300 °C": {"log10_of_the_rate_per_s": {"ωB97M-V": -2.7, "PBE0-D3(BJ)": -3.2, "r²SCAN-D4": -2.7, "ωB97M(2)": -2.6, "CCSD(T)": -3.2}, "spread_across_methods_in_powers_of_ten": 0.6, "in_ωB97M-V": {"set_by": "the saddle", "ΔH_kJ_per_mol": 173, "log10_of_the_prefactor_of_exp(−ΔH/RT)_per_s": 13.1}}, "400 °C": {"log10_of_the_rate_per_s": {"ωB97M-V": -0.3, "PBE0-D3(BJ)": -0.7, "r²SCAN-D4": -0.3, "ωB97M(2)": -0.2, "CCSD(T)": -0.7}, "spread_across_methods_in_powers_of_ten": 0.5, "in_ωB97M-V": {"set_by": "the saddle", "ΔH_kJ_per_mol": 173, "log10_of_the_prefactor_of_exp(−ΔH/RT)_per_s": 13.2}}}, "species": [{"species": "WO2(OiPr)2", "name": "diisopropoxodioxotungsten", "formula": "C6H14O4W", "spin": "singlet", "starts_relaxed": {"by the learned potential": 44, "by DFT, until clearly higher": 3}, "in_PBE0-D3(BJ)": {"bonds_to_the_centre": [{"ligand": "O", "count": 2, "distances_Å": {"W–O": 1.706}, "bond_order": 1.73, "relaxed_force_constant_N_per_m": 871, "ligand's_intrinsic_charge_e": -0.65}, {"ligand": "OiPr", "count": 2, "distances_Å": {"W–O": 1.854}, "bond_order": 0.92, "relaxed_force_constant_N_per_m": 453, "ligand's_intrinsic_charge_e": -0.31}], "angles_degrees": {"O–W–O": [108, 109, 110]}, "centre's_charge_e": {"intrinsic": 1.92, "Bader": 2.94}, "dipole_moment_D": 3.15, "highest_filled_level_eV": -8.36, "orbital_gap_eV": 7.33, "zero_point_energy_kJ_per_mol": 533.9, "entropy_at_298_K_J_per_mol_K": 513, "strongest_harmonic_infrared_bands_[cm⁻¹,km/mol]": [[581, 103], [991, 155], [1000, 100], [1012, 504], [1143, 511]], "atoms_Å": "W 0.000 0.000 0.000; O 1.126 0.060 1.281; O -0.110 1.565 -0.672; C 0.157 -0.606 -3.582; C 1.160 -1.154 -2.592; C 2.442 -0.351 -2.545; O 0.576 -1.203 -1.288; H -0.099 0.426 -3.330; H -0.754 -1.205 -3.582; H 0.577 -0.619 -4.589; H 1.389 -2.196 -2.835; H 2.225 0.693 -2.302; H 2.940 -0.379 -3.516; H 3.122 -0.752 -1.794; C -1.712 -1.625 2.784; C -2.340 -0.572 1.899; C -2.338 0.804 2.528; O -1.657 -0.528 0.643; H -2.260 -1.701 3.725; H -1.729 -2.601 2.297; H -0.676 -1.362 3.010; H -3.365 -0.860 1.649; H -2.755 1.543 1.844; H -2.934 0.801 3.442; H -1.319 1.101 2.787"}}, {"species": "WO2H(OiPr)", "name": "hydrido(isopropoxo)dioxotungsten", "formula": "C3H8O3W", "spin": "singlet", "starts_relaxed": {"by the learned potential": 32, "by DFT, until clearly higher": 3}, "in_PBE0-D3(BJ)": {"bonds_to_the_centre": [{"ligand": "O", "count": 2, "distances_Å": {"W–O": 1.699}, "bond_order": 1.8, "relaxed_force_constant_N_per_m": 896, "ligand's_intrinsic_charge_e": -0.6}, {"ligand": "H", "count": 1, "distances_Å": {"W–H": 1.717}, "bond_order": 0.79, "relaxed_force_constant_N_per_m": 237, "ligand's_intrinsic_charge_e": -0.24}, {"ligand": "OiPr", "count": 1, "distances_Å": {"W–O": 1.842}, "bond_order": 0.97, "relaxed_force_constant_N_per_m": 471, "ligand's_intrinsic_charge_e": -0.27}], "angles_degrees": {"H–W–O": [104, 109], "O–W–O": [110, 113, 115]}, "centre's_charge_e": {"intrinsic": 1.72, "Bader": 2.7}, "dipole_moment_D": 4.86, "highest_filled_level_eV": -8.85, "orbital_gap_eV": 6.81, "zero_point_energy_kJ_per_mol": 294.7, "entropy_at_298_K_J_per_mol_K": 410, "strongest_harmonic_infrared_bands_[cm⁻¹,km/mol]": [[1010, 157], [1020, 307], [1063, 42], [1156, 216], [2027, 83]], "atoms_Å": "W 0.000 0.000 0.000; O 0.610 -1.585 0.021; O -0.524 0.399 -1.565; H -1.443 -0.084 0.927; C 0.957 3.453 -0.145; C 1.865 2.430 0.496; C 3.072 2.091 -0.350; O 1.139 1.227 0.766; H 0.597 3.092 -1.112; H 0.098 3.665 0.492; H 1.499 4.385 -0.309; H 2.193 2.783 1.478; H 3.677 1.321 0.129; H 3.689 2.979 -0.493; H 2.757 1.731 -1.332"}}, {"species": "Me2CO", "name": "acetone", "formula": "C3H6O", "smiles": "CC(C)=O", "spin": "singlet"}], "run_times": ["search over shapes, conformers and spins, with the learned potential OrbMol-v2, 3 runs (10 to 25 atoms): 17 to 285 s each on 4 vCPUs (AMD EPYC, Intel Xeon).", "PBE0-D3(BJ) relaxations and vibrations, in the DFT code (25 atoms): 589 s on 16 vCPUs (AMD EPYC).", "single points in four functionals, with PBE0's charges and bond orders, in the DFT code, 2 runs (25 atoms): 180 to 186 s each on 16 vCPUs (AMD EPYC).", "PBE0-D3(BJ) relaxations and vibrations, in the DFT code (15 atoms): 478 s on 8 vCPUs (AMD EPYC).", "single points in four functionals, with PBE0's charges and bond orders, in the DFT code (15 atoms): 160 s on 8 vCPUs (AMD EPYC).", "PBE0-D3(BJ) relaxations and vibrations, in the DFT code (10 atoms): 15 s on 4 vCPUs (AMD EPYC).", "single points in four functionals, with PBE0's charges and bond orders, in the DFT code (10 atoms): 29 s on 4 vCPUs (AMD EPYC).", "PBE0 single points without and with spin–orbit coupling, in the DFT code, 3 runs (15 to 25 atoms): 12 to 33 s each on 8 vCPUs (AMD EPYC).", "CCSD(T) in a triple-zeta basis, and MP2 in a quadruple-zeta one, in the DFT code, 2 runs (25 atoms): 47 to 52 s each on one H200.", "CCSD(T) in a triple-zeta basis, and MP2 in a quadruple-zeta one, in the DFT code (15 atoms): 349 s on 16 vCPUs (Intel Xeon).", "PBE0 single points without and with spin–orbit coupling, in the DFT code (10 atoms): 5 s on 4 vCPUs (AMD EPYC).", "CCSD(T) in a triple-zeta basis, and MP2 in a quadruple-zeta one, in the DFT code (10 atoms): 11 s on 8 vCPUs (AMD EPYC).", "search for the saddle point, with the learned potential OrbMol-v2 (25 atoms): 916 s on 4 vCPUs (AMD EPYC).", "PBE0-D3(BJ) saddle search and vibrations, in the DFT code (25 atoms): 179 s on 16 vCPUs (AMD EPYC)."]}